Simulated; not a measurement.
{"formula": "BP", "space_group": "F-43m", "property": "point defect", "of": {"defect": "B on P's site"}, "method": {"name": "r²SCAN supercell at one k-point, searched from several starting structures in PBEsol, corrected for its size, and set against HSE06's band edges, with the energies of the states that are stable or nearly so from a larger supercell of 128 atoms", "program": "VASP 6.6.1, with our DFT code for the band edges and the permittivity, and pydefect 0.10.1 for the correction", "known_error": "This sort of defect wasn't checked systematically, but donors' levels deeper than 0.1 eV were 0.4 eV from measured ones on average, and anion vacancies' 0.6 eV; formation energies were 0.5 eV off for Schottky and Frenkel pairs, nearly all in halides, and a like calculation of neutral oxygen vacancies was 0.8 eV off; those tests had no larger supercell."}, "notes": ["Charges from 0 to −2 were calculated, in a supercell of 54 atoms whose images lie 9.6 Å apart. There, at one mean-value k-point, away from Γ, VASP relaxed six defect structures with PBEsol, and then, with r²SCAN, the best at each charge that the defect held. A relaxation stops, often at its first step in the second functional, once it is predicted to gain under 4 meV more in the first or 8 meV in the second, and that gain is counted. One that runs out of steps may have up to 50 meV left. The size correction (after Kumagai and Oba) uses a static permittivity of 8.8.", "Only the nearest neighbours are listed, so longer bonds may be left out.", "The remaining notes are on the crystal's structure and ground state.", "The gap in r²SCAN is typically 20 to 30% too narrow, by our tests."], "caution": "Some of these results are doubtful; see the notes after them.", "values": {"host_band_gap_eV": 1.96, "stable_charges": [0, -1, -2], "further_charges_may_be_stable": true, "transition_levels": [{"charges": "0/-1", "above_valence_band_eV": null, "below_conduction_band_eV": null}, {"charges": "-1/-2", "above_valence_band_eV": 1.24, "below_conduction_band_eV": 0.73}], "formation_energy_with_fermi_level_at_valence_band_top_eV": {"0": null, "-1": 3.64, "-2": 4.88}, "formation_energy_with_fermi_level_in_mid_gap_eV": 2.66, "growth_for_these_energies": {"favours_the_defect": "most", "chemical_potentials_from_elements_at_0_K_eV": {"B": -0.26, "P": -0.71}, "in_equilibrium_with": ["solid B₆P from the Materials Project"]}, "opposite_growth": {"chemical_potentials_from_elements_at_0_K_eV": {"B": -0.97, "P": 0.0}, "in_equilibrium_with": ["elemental P"], "adds_to_formation_energy_eV": 1.41}, "unpaired_electrons": {"0": 0, "-1": 1, "-2": 0}}, "structure": {"cell": {"a": 4.537}, "sites": [["B", "4a", 0, 0, 0], ["P", "4c", 0.25, 0.25, 0.25]], "relaxed_in": "r²SCAN", "starting_structure": "a measured one from the Crystallography Open Database"}, "ground_state": {"method": "r²SCAN", "program": "our DFT code", "energy_above_hull_meV_per_atom": 0, "magnetic_order": "none"}, "notes_on_the_results": {"notes": ["Aligned by the mean electrostatic potential, HSE06's valence-band top lies 0.39 eV below r²SCAN's, and its conduction-band bottom 0.13 eV above r²SCAN's, whose gap is 1.44 eV with the supercell's settings. Unless it is said below, a deep level stays put while those edges move, so its depth changes by that edge's shift.", "With r²SCAN, VASP also relaxed the states that are stable or nearly so in a larger supercell, of 128 atoms whose images lie 12.8 Å apart, and corrected them likewise. That changed their energies by +0.16 eV at 0, +0.09 eV at −1 and 0.00 eV at −2. The results include those changes, while the structures, the relaxation that follows a capture and any other state's energy are the first cell's. Counting from the valence-band top, the first cell alone gave (0/−1) at 0.84 eV; (−1/−2) at 1.32 eV. Not all of that is settled.", "It isn't clear whether one of its orbitals shifts with a band edge from r²SCAN to HSE06, which leaves its donor level and its acceptor level unsettled.", "At a charge of −2, it has 4 B at 1.81 Å, where P had 4 B at 1.96 Å. At a charge of −1, with one unpaired electron and 42% of the atoms' spin on three B, it has 4 B at 1.78 to 1.86 Å, where P had 4 B at 1.96 Å. At a charge of 0, it has 4 B at 1.76 to 1.94 Å, where P had 4 B at 1.96 Å.", "At a charge of 0 the defect can capture an electron from the conduction-band bottom, which frees 1.19 eV. Its luminescence isn't settled, since its level (0/−1) turns on whether one of its orbitals moves with a band edge, which is in doubt, so these numbers are only for information. The atoms then move, by 0.4 amu^½ Å in mass-weighted distance, and give 0.06 eV to phonons, so the emission peaks at 1.13 eV. They relax too little within the cell for the phonons' energy to be told from noise, but by a classical estimate the band is 0.13 eV wide at half its height at 300 K. As it came, that energy is 99 meV, for a Huang–Rhys factor of 0.6, which is only for information. The two states' parabolas cross 5.3 eV up, which is the classical barrier to capture without light. Any error in HSE06's gap passes into these energies.", "No run was made at a positive charge, since the search stops where PBEsol shows no level of the defect's own for more holes, so such a state isn't ruled out.", "These numbers aren't settled, and are only for information. With the Fermi level at the valence-band top, the formation energy came out at 2.87 eV at a charge of 0. Counted from the valence-band top, the runs put the level (0/−1) at 0.77 eV."]}, "run_times": {"this_property": ["Our DFT code, r²SCAN single point (2 atoms, 7×7×7 k-mesh): 2 s on 4 vCPUs (AMD EPYC).", "Our DFT code, HSE06 single point with band energies (2 atoms, 9×9×9 k-mesh, bands at 3 k-points): 10 s on 16 vCPUs (AMD EPYC).", "Our DFT code, r²SCAN single point with band energies (2 atoms, 9×9×9 k-mesh, bands at 4 k-points): 2 s on 4 vCPUs (AMD EPYC).", "Our DFT code, r²SCAN DFPT Γ-point phonons, permittivity and Born charges with their ground state (2 atoms, 7×7×7 k-mesh, 7×7×7 k-mesh for the density and further k-points of its own for the field's response): 4 s on 4 vCPUs (AMD EPYC).", "pydefect, finite-size charge corrections, 9 runs: 2 to 3 s each on 4 vCPUs (AMD EPYC), summing to 20 s.", "Its runs, timed or not, include those on the perfect crystal, and any on an element, but not those behind its hull of competing phases."]}}